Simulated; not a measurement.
{"film": "Mo", "face": "Mo(321)", "precursor": "MoOCl4", "co_reactants": ["H2"], "about": "A calculated cycle of thermal atomic layer deposition (ALD), in growth on one face of the film itself, so it says nothing of nucleation on another material. Its values are calculated, and use a measurement only where they say so. The precursor and the process may never have been tried, and volatility wasn't calculated. * marks an adsorbed species, (g) a gas and (s) a solid. Formulas show which atoms are joined, and no multiple bonds.", "caveat": "In rev-vdW-DF2's tests of this slab with Cl, CO and an adatom, a finer k-mesh than the energies' moved an energy of adsorption by up to 0.02 eV (0.9%), a wider cell (where the site was the same) by 0.010 eV (0.5%), and more held layers by 0.007 eV (0.4%), where the percentages are of those energies' mean size.", "series": ["Thermal ALD on Mo(321) with H2, in which the metal's precursor changes", "Thermal ALD on Mo(321) from MoOCl4, in which the co-reactant changes", "Thermal ALD from MoOCl4 and H2, in which the film or its face changes"], "conditions": "MoOCl4 at 10 Pa for 2 s, then H2 at 100 Pa for 10 s, each followed by 5 s in vacuum.", "method": {"slab": "The slab was cut from the crystal at rev-vdW-DF2's lattice (a = 3.149 Å), and is 8.2 Å thick, with its lowest 45% of atoms held. It has narrow (110) terraces, between close-packed steps.", "dft": "Plane-wave PAW DFT in our DFT code. Each adsorbed fragment and each step was calculated alone on a slab about 11 to 14 Å wide. Learned potentials proposed poses and paths, and rev-vdW-DF2 gave the structures and the adsorbates' harmonic vibrations. r²SCAN+rVV10, optB88-vdW and RPBE are single points on those. optB88-vdW is close kin to rev-vdW-DF2, so their agreement shows little. RPBE has no dispersion, and can leave a molecule unbound on those structures, which acts as a false barrier to its landing, so its kinetics means little for bulky precursors.", "network": "The steps were listed by rule: the loss of each ligand, the scissions of small fragments, chosen transfers of H and of ligands, and the ways to volatile products. A step outside that list may be faster. A metal complex or silane that any of our cycles doses is taken only in the pose in which it lands, even where a step makes it on the face. Some have a form that is lower by 0.2 to about 2 eV, so such a step can be far too slow.", "rates": "Harmonic transition-state theory, on the adsorbates' own modes less a saddle's lowest, with those under 50 cm⁻¹ raised to that, and ideal gases with their full entropy. There's no tunnelling, and equivalent paths count once. Diffusion and a molecule's landing in its adsorbed state are assumed to have no barrier. An atom joins or leaves a solid, with no barrier, as a bare adatom. On a flat face a lone one usually lies well above the solid, so the last ligand may leave more easily at a real step or island. A metal atom can also do so with one of the face's O, as at a kink, and in a further run with one halogen. Either can give etching, which may or may not be real. Where DFT's layers of a compound film's own elements, or of Al or Zn, gather into islands, atoms also pass straight between those and the solids, which can speed etching as well as growth, though a step's values are a lone adatom's. Other atoms first have to leave theirs.", "simulation": "Our own mean-field rate equations, with 15 sites a nm² and nothing fitted to measurements, ran from the clean face for up to 100 cycles. Residues can go on building up for thousands, so even a growth that isn't marked as still changing may later fall, or stop. By-products never return, one with a metal, Si or B but no C or H leaves no faster than its vapour pressure in that functional allows (where it isn't also a reactant, and the calculated solids and 100 Pa of O2 can make it up; RPBE's is often many powers of ten above the others', and can give false etching), and the face keeps its structure. In a cycle, residues stay on top and block the face, and a solid that their chemical potentials favour is only noted. The precursor was also run by itself, on the steps that all its cycles on this face share, and once more with its metal's carbides, nitrides, oxides and phosphides free to grow and one atomic layer of the film within reach. Any carbon of its own can also become graphite, with no barrier, in a third such run, and in no other. In those three its own O, and its N except on a nitride, are crowded as its other fragments are. No other solid has a surface of its own, so the model can miss the growth of an oxide that ends a real window. The cycles ended sooner only where they repeated exactly, or were very slow to integrate. Any others are marked as still changing if their deposit varied by over 5% plus 0.005 atoms a nm² in the last 30, unless they swing. A swing's mean can depend on the time steps. Bare foreign adatoms that are under 1e-20 a site name no solid, unless the face also holds islands of them, or bare carbon chains.", "crowding": "A fragment's binding weakens as in DFT's layers of it, or of one with the same two or more atoms other than H, and steeply beyond the densest, which a small cell can make too sharp for a large ligand. Any other, and NH3, is raised by the layer's spreading pressure times its van der Waals footprint, and if it's volatile by at most its binding. Any attraction in DFT's layers is left out, unless single atoms gather into islands. A gas with a calculated vapour pressure counts as volatile above 1e-4 Pa, a sharp switch that can itself start or stop the growth. Only this cycle's own layers lend their curves, so another cycle on this face may crowd the same fragment differently. A molecule that may lie on top of the layer takes almost no room, so one that evaporates slowly can pile up past a layer. A metal complex's saddle is raised as its reactants are, and any other by the mean of its two sides. There are no hydrogen bonds between unlike species, so NH3 and H2O are hindered too much. In 5678 of our rev-vdW-DF2 calculations of a fragment or a saddle in a layer of another, made after this rule was chosen, the mean rise was 0.52 eV, and 0.80 eV by this rule, whose mean error was 0.50 eV (77% of the rises' mean size). 40% of those layers were of O, CO, Cl or F, and 75% on pure metals. A full layer can jam, since a step's products need their whole size in it, which can give a false lack of growth. Growth can be very sensitive to those sizes: making one residue 7% smaller cut one cycle's a hundredfold, and giving fragments that differ only in H their own sizes, in place of one, moved some onsets by over 200 K, in several functionals alike. The model also assumes that H crowds only H, that bare metal atoms crowd only each other, that a co-reactant's own O, N, halogen, Si, B, Al or Zn species crowd only each other (but for O beside a halide or oxide precursor), and that all the rest crowd each other. In DFT's layers those groups do crowd each other. The assumption stands in for a real layer's defects and for reactions on top of it, so the groups' amounts can add up to more than a real face holds. One further run has a single group."}, "checks_against_measurements": ["This model missed our pass mark against published processes (70% of each outcome right, and temperatures within 50 K, better than guessing their median and 75% in order). So did an earlier version, whose cases guided its changes. It ran at its own doses, on flat faces, and is fitted to no case, but wasn't built blind to any. Growth counted, self-limited or not, at any temperature that the paper tried, unless one foreign solid stayed favoured. The figures are rev-vdW-DF2's. Its new cases are too few for a pass. Of 6 processes that grew the metal, it grew it in 3, but all of those are just old cases with one more dose. In 6 that grew an oxide or a nitride, it grew no metal, but nothing else either. For 7 precursors, its temperatures of decomposition were a mean 219 K from the published ones (42% of the absolute temperature; +162 K with its sign), or 120 K (23%; +40 K) if their carbon can become graphite, against 85 K for guessing their median. Many of the published ones are only upper bounds, and one is disputed. On the old cases, which are no test of the changes, it grew the metal in 19 of the 24 that did (RPBE in 4, and rev-vdW-DF2 in 2 if every adsorbate crowds every other), and wrongly in 3 of the 11 that didn't. It was off by 78 K (16%; +58 K) in 18 lowest reported temperatures of growth, against 47 K for guessing, and by 267 K (50%; +255 K) in 8 of decomposition, or 126 K (24%; +37 K) with graphite, against 86 K. Temperatures outside 50 to 650 °C count as those ends, and without graphite 9 of the 15 precursors didn't decompose below 650 °C. Most of the processes that grew the metal burn the ligands of Ru, Rh or Ir, and none confirms the model's growth from a chloride, or of a silicide or an aluminide.", "Against the tabulated enthalpies of 26 whole reactions of 12 precursors (halides, carbonyls and RuO₄), for each molecule of precursor, the mean absolute error was 1.57 eV (47% of the mean size) in rev-vdW-DF2, 1.59 (47%) in r²SCAN+rVV10, 1.94 (57%) in optB88-vdW and 1.76 (52%) in RPBE. Every one was too far uphill in every method, so the methods' spread doesn't show this error. VASP repeated three of them in all but RPBE, and was a further 0.05 to 0.36 eV uphill (2% to 13% of the error). In rev-vdW-DF2, 93 differences between them of over 0.3 eV (5.1 on average) were 15% off, and 95% had the right sign. So rev-vdW-DF2 missed our pass mark (0.5 eV and 15%). For 3 that burn two precursors' ligands, the mean absolute error was 5.53 eV (8.9% of the mean size) in rev-vdW-DF2, 4.46 (7.1%) in r²SCAN+rVV10, 5.67 (9.1%) in optB88-vdW and 4.88 (7.8%) in RPBE. So rev-vdW-DF2 missed our pass mark (the same).", "Against 15 barriers of small molecules on Ru, Rh, Ir and NiAl, derived from measurements (three are those of functionals that match molecular beams, one of them RPBE), the mean absolute error was 0.41 eV (46% of the mean size) in rev-vdW-DF2, 0.50 (55%) in r²SCAN+rVV10, 0.35 (39%) in optB88-vdW and 0.16 (18%) in RPBE. On average rev-vdW-DF2 put the 7 from the gas 0.56 eV (77%) too low, the 5 splittings on the surface 0.29 eV (31%) too low and the 3 recombinations 0.28 eV (22%) too high. In rev-vdW-DF2, 29 differences between them of over 0.2 eV (0.87 on average) were 58% off, and 86% had the right sign. So rev-vdW-DF2 missed our pass mark (0.2 eV and 25%, with differences under 50% off and 85% right in sign). RPBE met it. Trends between faces are barely tested. No measured case had a halogen, a precursor or a large ligand, or was on Mo or a silicide.", "Against 9 binding energies of H, O and small molecules on Ru, Rh and Ir, derived from measurements, the mean absolute error was 0.33 eV (29% of the mean size) in rev-vdW-DF2, 0.49 (43%) in r²SCAN+rVV10, 0.33 (29%) in optB88-vdW and 0.29 (25%) in RPBE. In rev-vdW-DF2, all of them were too strong. RPBE's error is mostly that of NH₃ and two alkanes, which it binds too weakly or not at all. In rev-vdW-DF2, 7 differences between them of over 0.2 eV (0.61 on average) were 25% off, and 100% had the right sign. So rev-vdW-DF2 missed our pass mark (0.2 eV and 25%, with differences under 50% off and 85% right in sign). Trends between faces are barely tested. No measured case had a halogen, a precursor or a large ligand, or was on Mo or a compound."], "this_network": {"fragments": 25, "steps": {"with a saddle": 23, "with no saddle on their lowest proposed path": 8, "with an estimated top": 5, "dropped, since a fragment of theirs falls apart by itself": 2, "left out for want of a value": 1}, "layers": 4, "left_out": ["H2* + Cl* → HCl* + H*"]}, "how_steps_are_given": "Each functional's list is the reaction energy and the barrier (electronic, in eV), and log10 of the rate constant per second at 200, 300 and 400 °C. All are for the bare face, and count from reactants that lie apart, so crowding changes them. A rate is the constant times each reactant's coverage, and a landing's is for one site at its dose's pressure. The bonds and the prefactor are rev-vdW-DF2's, and the prefactor goes with the electronic barrier at 300 °C. The lists of fastest steps rank only scissions, chosen transfers and desorption, and not additions or most other reverse steps, which may be faster.", "cycle": {"simulation": "rev-vdW-DF2's at 400 °C", "outcome": "no growth of Mo, with solid MoO2 favoured", "route": "A closed route for one unit of film, which doesn't run at any useful rate. It's pieced together from the commonest steps in any of that simulation's cycles, with a preference for taking up a co-reactant and for ordinary by-products.", "net": {"reaction": "MoOCl4(g) + 3 H2(g) → Mo(s) + 4 HCl(g) + H2O(g)", "electronic energy, and free energy at 200, 300 and 400 °C with each gas at 1 bar, in eV": {"rev-vdW-DF2": [0.8, 0.15, -0.02, -0.19], "r²SCAN+rVV10": [0.69, 0.04, -0.13, -0.3], "optB88-vdW": [1.15, 0.51, 0.33, 0.17], "RPBE": [0.68, 0.03, -0.14, -0.3]}, "agreement": "The functionals disagree on the sign at 300 °C, where they differ by up to 0.47 eV, or 303% of its mean size.", "by_other_methods": {"about": "Enthalpy at 298 K, partly from measurement. The gases and the solid's free atoms are in each method, in Gaussians, with rev-vdW-DF2's vibrations. The atoms condense by their elements' measured enthalpies of sublimation (CRC Handbook, 2000), and a compound forms from its elements in rev-vdW-DF2. It has no spin–orbit coupling, whose lowering of a heavy atom would put deposition further downhill. No rate or simulation uses it. Against the tabulated enthalpies of 12 reductions of gaseous halides and oxides by H₂, the mean absolute error was 0.46 eV (20% of the mean size) in ωB97M-V, 0.55 (23%) in ωB97M(2) and 0.35 (15%) in CCSD(T). So ωB97M-V missed our pass mark (0.5 eV and 15%). On the 26 reactions by which the slabs' methods were checked, the mean absolute error was 0.72 eV (21% of the mean size) in ωB97M-V, 0.85 (25%) in ωB97M(2) and 0.32 (9.4%) in CCSD(T). On the 3 that burn ligands, the mean absolute error was 1.68 eV (2.7% of the mean size) in ωB97M-V, 1.68 (2.7%) in ωB97M(2) and 0.32 (2.1%) in CCSD(T) (on the 1 that gave a value). No scored case had Rh or Ir.", "enthalpy_at_25_°C_eV": {"CCSD(T)": -0.89, "ωB97M-V": -1.28, "ωB97M(2)": -0.41}}}, "doses": [{"dose": "MoOCl4", "sum": "MoOCl4(g) + 4 H* → Mo(s) + 4 HCl(g) + O*", "steps": [{"step": "MoOCl4(g) → MoOCl4*", "rev-vdW-DF2": [-6.87, 0.0, 3.7, 3.7, 3.6], "r²SCAN+rVV10": [-7.59, 0.0, 3.7, 3.7, 3.6], "optB88-vdW": [-6.79, 0.0, 3.7, 3.7, 3.6], "RPBE": [-4.65, 0.0, 3.7, 3.7, 3.6]}, {"step": "MoOCl4* → MoOCl3* + Cl*, with no saddle by assumption", "note": "Many starts of MoOCl4* fell apart as they relaxed on the learned potential PET-MAD, so the simulation lets it split and rejoin with no saddle, beside any path that has one. DFT didn't test that.", "reaction_energy_eV": {"rev-vdW-DF2": -1.63, "r²SCAN+rVV10": -1.78, "optB88-vdW": -1.64, "RPBE": -1.75}}, {"step": "MoOCl3* → MoOCl* + 2 Cl*, with no saddle by assumption", "note": "Many starts of MoOCl3* fell apart as they relaxed on the learned potential PET-MAD, so the simulation lets it split and rejoin with no saddle, beside any path that has one. DFT didn't test that.", "reaction_energy_eV": {"rev-vdW-DF2": -1.45, "r²SCAN+rVV10": -1.51, "optB88-vdW": -1.47, "RPBE": -1.83}}, {"step": "MoOCl* → MoO* + Cl*", "rev-vdW-DF2": [-0.42, 0.11, 11.3, 11.5, 11.7], "r²SCAN+rVV10": [-0.52, 0.06, 11.9, 12.0, 12.0], "optB88-vdW": [-0.42, 0.13, 11.1, 11.4, 11.5], "RPBE": [-0.53, 0.13, 11.1, 11.3, 11.5], "bonds_at_the_saddle": "Mo–Cl 2.94 Å", "log10_prefactor": 12.5}, {"step": "MoO* → Mo(s) + O*, as at a kink, with no saddle by assumption", "reaction_energy_eV": {"rev-vdW-DF2": -0.34, "r²SCAN+rVV10": -0.37, "optB88-vdW": -0.3, "RPBE": -0.28}}, {"step": "H* + O* → OH*", "times": "4", "rev-vdW-DF2": [0.78, 1.6, -3.4, -0.5, 1.6], "r²SCAN+rVV10": [0.85, 1.74, -5.0, -1.8, 0.5], "optB88-vdW": [0.78, 1.66, -4.1, -1.1, 1.1], "RPBE": [0.66, 1.68, -4.3, -1.2, 1.0], "bonds_at_the_saddle": "O–H 1.29 Å", "log10_prefactor": 13.6}, {"step": "Cl* + OH* → HCl* + O*", "times": "4", "note": "Its lowest proposed path had no saddle. Any further barrier is the height of a pose on that path over the lowest one.", "rev-vdW-DF2": [1.99, 1.99, -6.7, -3.0, -0.5], "r²SCAN+rVV10": [2.15, 2.15, -8.3, -4.4, -1.6], "optB88-vdW": [2.03, 2.03, -7.1, -3.4, -0.8], "RPBE": [2.13, 2.13, -8.1, -4.2, -1.4], "log10_prefactor": 14.5}, {"step": "HCl* → HCl(g)", "times": "4", "rev-vdW-DF2": [0.41, 0.41, 10.5, 11.2, 11.6], "r²SCAN+rVV10": [0.52, 0.52, 9.4, 10.2, 10.8], "optB88-vdW": [0.41, 0.41, 10.5, 11.2, 11.6], "RPBE": [-0.03, 0.0, 13.0, 13.1, 13.1], "log10_prefactor": 14.8}]}, {"dose": "H2", "sum": "3 H2(g) + O* → H2O(g) + 4 H*", "steps": [{"step": "H2(g) → H2*", "times": "3", "rev-vdW-DF2": [-0.44, 0.0, 5.8, 5.7, 5.7], "r²SCAN+rVV10": [-0.57, 0.0, 5.8, 5.7, 5.7], "optB88-vdW": [-0.41, 0.0, 5.8, 5.7, 5.7], "RPBE": [-0.27, 0.0, 5.8, 5.7, 5.7]}, {"step": "H2* → 2 H*", "rev-vdW-DF2": [-1.09, 0.04, 13.0, 13.1, 13.1], "r²SCAN+rVV10": [-1.22, 0.01, 13.0, 13.1, 13.1], "optB88-vdW": [-1.1, 0.05, 13.0, 13.1, 13.1], "RPBE": [-1.1, 0.03, 13.0, 13.1, 13.1], "bonds_at_the_saddle": "H–H 1.11 Å", "log10_prefactor": 13.4}, {"step": "H2* + O* → OH* + H*", "times": "2", "rev-vdW-DF2": [-0.31, 0.92, 3.4, 5.0, 6.2], "r²SCAN+rVV10": [-0.37, 0.96, 3.0, 4.7, 5.9], "optB88-vdW": [-0.32, 0.94, 3.2, 4.9, 6.1], "RPBE": [-0.44, 0.8, 4.7, 6.1, 7.1], "bonds_at_the_saddle": "H–H 1.08 Å, H–O 1.27 Å", "log10_prefactor": 13.1}, {"step": "2 OH* → H2O* + O*", "note": "Its lowest proposed path had no saddle. Any further barrier is the height of a pose on that path over the lowest one.", "rev-vdW-DF2": [0.94, 0.94, 3.2, 4.7, 5.8], "r²SCAN+rVV10": [1.05, 1.05, 2.0, 3.7, 4.9], "optB88-vdW": [0.99, 0.99, 2.7, 4.3, 5.4], "RPBE": [1.0, 1.23, -0.4, 1.7, 3.2], "log10_prefactor": 13.0}, {"step": "H2O* → H2O(g)", "rev-vdW-DF2": [0.85, 0.85, 6.8, 8.2, 9.1], "r²SCAN+rVV10": [0.98, 0.98, 5.4, 7.1, 8.2], "optB88-vdW": [0.85, 0.85, 6.8, 8.2, 9.2], "RPBE": [0.47, 0.47, 10.8, 11.5, 12.0], "log10_prefactor": 15.7}]}]}, "competing_reactions": {"fastest_steps_of_each_reactant_and_ligand": {"MoOCl4*": [{"step": "MoOCl4* → MoOCl3* + Cl*", "note": "In DFT further bonds parted beyond its top.", "rev-vdW-DF2": [-1.63, 0.08, 12.0, 12.1, 12.2], "r²SCAN+rVV10": [-1.78, 0.06, 12.2, 12.3, 12.4], "optB88-vdW": [-1.64, 0.08, 12.0, 12.1, 12.2], "RPBE": [-1.75, 0.05, 12.2, 12.3, 12.4], "bonds_at_the_saddle": "Mo–Cl 2.98 Å", "log10_prefactor": 12.8}, {"step": "MoOCl4* → MoCl4* + O*", "note": "Its top isn't a converged saddle, but is held where a learned potential's was. In DFT further bonds parted beyond its top.", "rev-vdW-DF2": [-0.59, 0.28, 9.6, 10.1, 10.5], "r²SCAN+rVV10": [-0.71, 0.32, 9.2, 9.8, 10.2], "optB88-vdW": [-0.64, 0.26, 9.8, 10.2, 10.6], "RPBE": [-0.64, 0.18, 10.7, 11.0, 11.2], "log10_prefactor": 12.6}, {"step": "MoOCl4* → MoOCl4(g)", "rev-vdW-DF2": [6.87, 6.87, -54.7, -42.1, -33.3], "r²SCAN+rVV10": [7.59, 7.59, -62.4, -48.5, -38.7], "optB88-vdW": [6.79, 6.79, -53.9, -41.4, -32.7], "RPBE": [4.65, 4.65, -31.1, -22.6, -16.7], "log10_prefactor": 18.3}], "H2*": [{"step": "H2* → 2 H*", "values": "as above"}, {"step": "H2* → H2(g)", "rev-vdW-DF2": [0.44, 0.44, 10.3, 11.0, 11.5], "r²SCAN+rVV10": [0.57, 0.57, 8.9, 9.9, 10.5], "optB88-vdW": [0.41, 0.41, 10.6, 11.3, 11.8], "RPBE": [0.27, 0.27, 12.1, 12.5, 12.8], "log10_prefactor": 14.9}, {"step": "H2* + O* → OH* + H*", "values": "as above"}]}, "the_precursor_alone": {"about": "One dose and purge of the precursor on the clean face at 400 °C, in rev-vdW-DF2's simulation.", "gases_given_off_less_taken_up_per_nm2": {"MoOCl4(g)": -270, "MoOCl3(g)": 250, "Cl2(g)": 130, "MoCl4(g)": 17, "MoO2Cl2(g)": 0.084}, "left_on_each_nm2": {"O*": 19}, "doubt": "For its gases to leave at 400 °C, the model's crowding has to weaken their binding: MoOCl3's by at least 3.7 eV, Cl2's by at least 4.3 eV and MoCl4's by at least 3.4 eV. On a real face they may stay, or react in another way.", "one_of_its_routes": "MoOCl4(g) → MoOCl3(g) + 1/2 Cl2(g)", "steps": [{"step": "MoOCl4(g) → MoOCl4*", "values": "as above"}, {"step": "MoOCl4* → MoOCl3* + Cl*, with no saddle by assumption", "values": "as above"}, {"step": "MoOCl3* → MoOCl3(g)", "rev-vdW-DF2": [6.45, 6.45, -48.6, -36.8, -28.6], "r²SCAN+rVV10": [6.96, 6.96, -54.1, -41.3, -32.4], "optB88-vdW": [6.35, 6.35, -47.6, -36.0, -27.8], "RPBE": [4.37, 4.37, -26.4, -18.5, -13.0], "log10_prefactor": 19.9}, {"step": "2 Cl* → Cl2(g)", "times": "1/2", "note": "No minimum was found for Cl2*, whose pieces stand for it.", "rev-vdW-DF2": [6.57, 6.57, -53.7, -41.7, -33.2], "r²SCAN+rVV10": [7.18, 7.18, -60.2, -47.0, -37.8], "optB88-vdW": [6.62, 6.62, -54.3, -42.1, -33.6], "RPBE": [5.96, 5.96, -47.2, -36.3, -28.6], "log10_prefactor": 16.1}]}, "by_thermodynamics": {"about": "Each reactant's most favourable overall reaction by itself or with the film, whatever its rate, among the calculated solids and this network's gases, by rev-vdW-DF2's free energy at 300 °C.", "MoOCl4": {"reaction": "3/2 Mo(s) + MoOCl4(g) → 2 MoCl2(s) + 1/2 MoO2(s)", "electronic energy, and free energy at 200, 300 and 400 °C with each gas at 1 bar, in eV": {"rev-vdW-DF2": [-2.94, -1.76, -1.53, -1.3], "r²SCAN+rVV10": [-3.42, -2.24, -2.01, -1.78], "optB88-vdW": [-3.24, -2.06, -1.83, -1.6], "RPBE": [-1.34, -0.16, 0.08, 0.31]}, "agreement": "The functionals disagree on the sign at 300 °C, where they differ by up to 2.09 eV, or 153% of its mean size."}, "H2": "none"}, "decomposition_in_the_gas": {"method": "Single points in Gaussian bases in our DFT code, on PBE0-D3(BJ) structures, for the single steps that a search with the learned potential OrbMol-v2 found likeliest. Saddles have transition-state theory's rates, and bonds that break without one a ceiling, from rejoining at every collision. The rates are for 10 Pa of the vapour in 100 Pa of N2, and are forward ones alone, so less is lost where the products rejoin. Surfaces, chains and routes of several steps aren't counted, and can be far faster. Against 5 measured rates of silanes' and aluminium alkyls' eliminations at high pressure, the rates were off by a mean factor of 18.1 in ωB97M-V, 19.8 in PBE0-D3(BJ) and 86.0 in r²SCAN-D4. As free-energy barriers, in ωB97M-V, 8 differences between them of over 0.2 eV (0.68 on average) were 29% off, and 100% had the right sign. So ωB97M-V missed our pass mark (tenfold, with differences under 50% off and 85% right in sign). No transition metal's rate was checked, nor the slowing at low pressure. These rates aren't in the simulation.", "MoOCl4": {"fastest_at_400_°C": "MoOCl4 → MoOCl3 + Cl", "log10 of a ceiling on the calculated channels' forward rate per second at 200, 300 and 400 °C": {"ωB97M-V": [-3.8, -0.9, 1.0], "PBE0-D3(BJ)": [-5.6, -2.3, -0.1], "r²SCAN-D4": [-8.2, -4.3, -1.8], "ωB97M(2)": [-5.7, -2.4, -0.2], "CCSD(T)": [-4.7, -1.6, 0.4]}}, "H2": {"fastest_at_400_°C": "H2 → 2 H", "log10 of a ceiling on the calculated channels' forward rate per second at 200, 300 and 400 °C": {"ωB97M-V": [-39.8, -31.6, -25.8], "PBE0-D3(BJ)": [-38.0, -30.1, -24.5], "r²SCAN-D4": [-39.4, -31.3, -25.6], "ωB97M(2)": [-39.8, -31.6, -25.8], "CCSD(T)": [-40.2, -31.9, -26.1]}}}}, "simulated_growth": {"about": "Simulated every 25 °C. Growth is the metal's atoms a nm² in the last cycle, and counts from 0.15. It's unlimited, as in chemical vapour deposition, if it's over 30 or if a dose of the precursor by itself still deposits over a quarter as much after 200 to 1,900 s of it, on the shared steps, which lack any traps or routes that this cycle's add. That deposit may then still be changing, by tenfold or more. What one reactant deposits otherwise is named at about that share, and etching is a net loss of the metal. Such rates assume an endless supply of gas. Self-limited growth needn't be saturated, since the cycle may clear the residues that stop a reactant by itself. A window is where growth is self-limited, the metal's share of the deposit is within 9 at.% of the film's, the precursor doesn't go on depositing with its residues, and no foreign solid is named. One is named only if it's favoured at the end of every dose (in unlimited growth, of the precursor's), among the elements and the incomplete set of compounds, nearly all binary, that were calculated. The face also has to hold over one atom a nm² of each of its foreign elements, even if only in whole ligands, so a solid may be favoured within a window too. Of several, the one that gains most for each of its atoms is named, though another may be more stable. All four functionals put every checked deposition from a halide, a carbonyl or RuO4 too far uphill, by about half of its enthalpy's mean size, so a lack of growth, or etching, may be false even where they agree.", "doubt": "In the model all sites are alike, and each fragment and top has the best place that was found, so on this face every site can act as the step's edge, and the terraces have no paths of their own. Up to 400 °C the film is etched as MoOCl3 in only some functionals (225 to 400 °C in RPBE), so that may be their error. Up to 400 °C the film is etched as MoO2Cl2 in only some functionals (200 °C in RPBE), so that may be their error. Near or below the simulated amounts of O*, DFT's layers rebuild the face or react, so their saturation is unsure, and a real face may go on reacting.", "rev-vdW-DF2": {"outcomes": {"50 to 100 °C": "no growth of Mo, with solid MoCl2 favoured", "125 to 575 °C": "no growth of Mo, with solid MoO2 favoured", "600 °C": "no growth of Mo", "625 to 650 °C": "etching"}, "°C": [100, 150, 200, 250, 300, 350, 400], "Mo in a cycle": [0, 0, 0, 0, 0, 0, 0], "Mo from the precursor alone": [0, 0, 0, 0, 0, 0, 0], "at_400_°C_where_the_cycles_give_no_growth": {"left_on_each_nm2": {"O*": 18}}}, "r²SCAN+rVV10": {"outcomes": {"50 to 625 °C": "no growth of Mo, with solid MoO2 favoured", "650 °C": "no growth of Mo"}, "°C": [100, 150, 200, 250, 300, 350, 400], "Mo in a cycle": [0, 0, 0, 0, 0, 0, 0], "Mo from the precursor alone": [0, 0, 0, 0, 0, 0, 0], "at_400_°C_where_the_cycles_give_no_growth": {"left_on_each_nm2": {"O*": 19}}}, "optB88-vdW": {"outcomes": {"50 to 75 °C": "no growth of Mo, with solid MoCl2 favoured", "100 to 550 °C": "no growth of Mo, with solid MoO2 favoured", "575 to 650 °C": "etching"}, "°C": [100, 150, 200, 250, 300, 350, 400], "Mo in a cycle": [0, 0, 0, 0, 0, 0, 0], "Mo from the precursor alone": [0, 0, 0, 0, 0, 0, 0], "at_400_°C_where_the_cycles_give_no_growth": {"left_on_each_nm2": {"O*": 21}}}, "RPBE": {"outcomes": {"50 to 125 °C": "no growth of Mo, with solid MoCl2 favoured", "150 to 175 °C": "no growth of Mo, with solid Mo4O11 favoured", "200 to 650 °C": "etching"}, "°C": [100, 150, 200, 250, 300, 350, 400], "Mo in a cycle": [0, 0, -1.4, -2.5, -3.9, -33000, -32000], "Mo from the precursor alone": [0, 0, 0, 0, 0, -33000, -32000], "at_175_°C_where_the_cycles_give_no_growth": {"left_on_each_nm2": {"O*": 16, "H*": 0.72}}}, "rev-vdW-DF2, if every adsorbate crowds every other": {"50 to 100 °C": "no growth of Mo, with solid MoCl2 favoured", "125 to 625 °C": "no growth of Mo, with solid MoO2 favoured", "650 °C": "etching"}, "rev-vdW-DF2, if a metal atom can join or leave the film with one halogen, as at a kink": {"50 to 100 °C": "no growth of Mo, with solid MoCl2 favoured", "125 to 575 °C": "no growth of Mo, with solid MoO2 favoured", "600 to 650 °C": "etching"}}, "one_simulated_cycle": {"about": "Cycle 13 of rev-vdW-DF2's simulation at 400 °C, on each nm². Only the largest amounts are given.", "doses": [{"dose": "MoOCl4", "gases_given_off_less_taken_up": {"MoOCl4(g)": -16, "MoOCl3(g)": 14, "Cl2(g)": 6.8, "MoCl4(g)": 2.6}, "left_after_its_purge": {"O*": 21}}, {"dose": "H2", "gases_given_off_less_taken_up": {"H2(g)": -2.6, "H2O(g)": 2.6}, "left_after_its_purge": {"O*": 18}}]}, "simulated_window_up_to_400_°C": {"rev-vdW-DF2": "none", "r²SCAN+rVV10": "none", "optB88-vdW": "none", "RPBE": "none", "agreement": "No functional has one.", "rev-vdW-DF2, if every adsorbate crowds every other": "none", "rev-vdW-DF2, if the steps whose tops weren't found have no barrier": "none", "rev-vdW-DF2, if a metal atom can join or leave the film with one halogen, as at a kink": "none"}}